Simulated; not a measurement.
{"formula": "Na3Sn2ClF6", "space_group": "R-3c", "property": "point defect", "of": {"defect": "Cl vacancy"}, "method": {"name": "r²SCAN supercell at one k-point, searched from several starting structures in PBEsol, corrected for its size, and set against HSE06's band edges", "program": "VASP 6.6.1, with our DFT code for the band edges and the permittivity, and pydefect 0.10.1 for the correction", "known_error": "Seven anion vacancies' levels were 0.6 eV from measured ones on average; formation energies were 0.5 eV off for Schottky and Frenkel pairs, nearly all in halides, and a like calculation of neutral oxygen vacancies was 0.8 eV off."}, "notes": ["Charges from +1 to −3 were calculated, in a supercell of 72 atoms whose images lie 9.9 Å apart. There, at one mean-value k-point, away from Γ, VASP relaxed ten defect structures with PBEsol, and then, with r²SCAN, the best at each charge that the defect held. A relaxation stops, often at its first step in the second functional, once it is predicted to gain under 4 meV more in the first or 8 meV in the second, and that gain is counted. One that runs out of steps may have up to 50 meV left. The size correction (after Kumagai and Oba) uses a static permittivity of 6.1 to 13.3 by axis.", "The band edges are HSE06's, by our DFT code, 4.2 eV apart. Aligned by the mean electrostatic potential, HSE06's valence-band top lies 0.42 eV below r²SCAN's, and its conduction-band bottom 0.16 eV above r²SCAN's, whose gap is 3.65 eV with the supercell's settings. These values leave out spin–orbit coupling, which narrows the ground state's gap by 0.02 eV. Unless it is said below, a deep level stays put while those edges move, so its depth changes by that edge's shift.", "The remaining notes are on the crystal's structure and ground state.", "The gap of a halide in r²SCAN is typically 25 to 35% too narrow, by our tests."], "caution": "Some of these results are doubtful; see the notes after them.", "values": {"stable_charges": null, "transition_levels": null, "formation_energy_with_fermi_level_at_valence_band_top_eV": null, "formation_energy_with_fermi_level_in_mid_gap_eV": null}, "structure": {"cell": {"a": 5.722, "c": 42.993}, "sites": [["Na", "6b", 0, 0, 0], ["Na", "12c", 0, 0, 0.1844], ["Sn", "12c", 0, 0, 0.1081], ["Cl", "6a", 0, 0, 0.25], ["F", "36f", 0.0434, 0.418, 0.3069]], "relaxed_in": "r²SCAN", "starting_structure": "a calculated one from the Materials Cloud three-dimensional crystals database, as copied in the data set Massive Atomic Diversity"}, "ground_state": {"method": "r²SCAN", "program": "our DFT code", "energy_above_hull_meV_per_atom": 0, "magnetic_order": "none"}, "notes_on_the_results": {"notes": ["The defect's levels aren't settled, since at a charge of −3 the whole cell rearranged. Started from the same rearrangement, the perfect supercell gains nothing that matters in PBEsol, so the rearrangement is the defect's own, and reaches too far for this cell.", "The study goes on without counting those runs of the defect, so none of the numbers below is settled. That leaves no calculated state at a charge of −3, though one there may be stable. It may lie far lower, so any formation energy below may be far too high, and any charge beyond those that were calculated is a guess. As the Fermi level rises through the gap, the defect's charge goes from +1 to 0, then −1, then −2. (+1/0) lies 3.29 eV above the valence-band top and 0.94 eV below the conduction-band bottom. (0/−1) lies 3.50 eV above the valence-band top and 0.73 eV below the conduction-band bottom. (−1/−2) lies 3.85 eV above the valence-band top and 0.38 eV below the conduction-band bottom. A missing state could only deepen the donor level.", "At a charge of +1, its 2 nearest Na (at first 2.82 Å away) move about 0.1 Å outwards, and its 6 nearest F (at first 3.34 Å away) move about 0.2 Å inwards. At a charge of 0, with one unpaired electron and 73% of the atoms' spin on six Sn, its 2 nearest Na (at first 2.82 Å away) move by under 0.05 Å on average, and its 6 nearest F (at first 3.34 Å away) move about 0.15 Å inwards. At a charge of −1, its 2 nearest Na (at first 2.82 Å away) move about 0.15 Å inwards, and its 6 nearest F (at first 3.34 Å away) move about 0.15 Å inwards. At a charge of −2, with one unpaired electron and 66% of the atoms' spin on three Sn, its 2 nearest Na (at first 2.82 Å away) move about 0.2 Å inwards, and its 6 nearest F (at first 3.34 Å away) move about 0.2 Å inwards.", "Formation energy, not settled: 0.31 eV with the Fermi level in mid-gap (−1.81 eV at the valence-band top and 0.37 eV at the conduction-band bottom), under the conditions of growth that favour the defect most, with a chemical potential, counted from the element at 0 K, of −2.02 eV for Cl, in equilibrium with elemental Sn, solid Na₄Sn₃F₁₀ from the Materials Project and solid NaF from the Materials Project. Under the conditions that favour it least, it costs 0.28 eV more. Where the energy is below zero, the defect would form until it had moved the Fermi level.", "At a charge of 0 the defect can capture a hole from the valence-band top, which frees 3.29 eV. Its luminescence isn't settled, since its levels aren't, so these numbers are only for information. The atoms then move, by 4.7 amu^½ Å in mass-weighted distance, and give 1.00 eV to phonons, so the emission peaks at 2.29 eV. Of that relaxation, 0.46 eV is the correction for the cell's size, mostly for the ions' polarisation beyond it. The motion and its forces are only those within the cell. By the forces that set off that motion, the phonons' mean energy is 44 meV, and so the Huang–Rhys factor is 23. That makes the band 0.49 eV wide at half its height in the cold, and 0.59 eV at 300 K. The two states' parabolas cross 1.3 eV up, which is the classical barrier to capture without light. Any error in HSE06's gap passes into these energies.", "At a charge of −3 at least one starting structure didn't settle, or rearranged the whole cell, and is left out. At a charge of −2 the defect has more electrons than its kind usually holds. The extra electrons may be trapped on the host's atoms beside it, and no run shows whether they would be lower if trapped far away.", "These further numbers aren't settled. A state at a charge of −3 isn't counted, since the whole cell rearranged. If it is counted, then by r²SCAN's own states, at +1, 0, −1, −2 and −3, (−1/−3) lies 0.42 eV below the conduction-band bottom."]}, "run_times": {"this_property": ["Our DFT code, r²SCAN single point (24 atoms, 32 k-points): 11 s on 4 vCPUs (AMD EPYC).", "Our DFT code, HSE06 single point with band energies (24 atoms, 16 k-points, bands at 2 k-points): 75 s on 16 vCPUs (AMD EPYC).", "Our DFT code, r²SCAN single point with band energies (24 atoms, 50 k-points, bands at 4 k-points): 13 s on 4 vCPUs (AMD EPYC).", "Our DFT code, r²SCAN DFPT Γ-point phonons, permittivity and Born charges with their ground state (24 atoms, 32 k-points, further k-points of its own for the field's response): 70 s on 16 vCPUs (AMD EPYC).", "pydefect, finite-size charge corrections, 13 runs: 2 to 3 s each on 4 vCPUs, summing to 36 s.", "Its runs, timed or not, include those on the perfect crystal, and any on an element, but not those behind its hull of competing phases."]}}